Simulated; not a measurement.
{"series": "Ions by the loss of Me from GeMeₙBr, in the gas", "what_changes": "the number of Me ligands, n", "about": "These values are gathered from the members' own records, and the series may have further members that aren't given here. A pair of members is compared in the methods that have both. The methods disagree on it if two put it in opposite orders, each by more than any stated margin, and it's otherwise too close to tell if one is within that margin. Signs are counted likewise. A percentage is null where the mean size is within the margin. Agreement between methods doesn't show that they're right.", "quantities": [{"quantity": "the threshold at 0 K of dissociative attachment, with the electron on what is lost, in eV", "methods_and_checks": ["A threshold is the least energy that an electron has to bring for the parts at rest, with no barrier or resonance calculated, and a negative one means that the step gives out energy. Single points in PySCF, in a triple-zeta basis with diffuse functions (quadruple zeta for CCSD(T)), on ωB97X-D3(BJ) structures, with a shared spin–orbit shift and, unless the value is vertical, zero-point energy. A member may never have been made. Each ion has the lowest form that any start reached. Other isomers weren't searched for, and may lie lower. Thresholds of attachment aren't checked against measurements."], "members": [{"member": "e⁻ + GeMeBr → GeBr + CH3⁻", "ωB97M-V": 2.63, "PBE0-D3(BJ)": 2.7, "r²SCAN-D4": 2.61, "B2GP-PLYP-D3(BJ)": 2.68, "CCSD(T)": 2.62}, {"member": "e⁻ + GeMe2Br → GeMeBr + CH3⁻", "ωB97M-V": 1.62, "PBE0-D3(BJ)": 1.85, "r²SCAN-D4": 1.83, "B2GP-PLYP-D3(BJ)": 1.75, "CCSD(T)": 1.65}, {"member": "e⁻ + GeMe3Br → GeMe2Br + CH3⁻", "ωB97M-V": 3.33, "PBE0-D3(BJ)": 3.36, "r²SCAN-D4": 3.23, "B2GP-PLYP-D3(BJ)": 3.39, "CCSD(T)": 3.39}], "agreement": {"margin": 0.05, "all methods": {"on_each_member's_sign": {"agree": 3, "disagree": 0}, "on_each_pair's_order": {"agree": 3, "disagree": 0}}, "PBE0-D3(BJ) against ωB97M-V": {"on_each_member's_sign": {"agree": 3, "disagree": 0}, "on_each_pair's_order": {"agree": 3, "disagree": 0}, "mean_difference": 0.11, "mean_absolute_difference_as_percent_of_the_mean_size": 4.4, "mean_absolute_difference_in_changes_between_members_as_percent_of_their_mean_size": 11.7}, "r²SCAN-D4 against ωB97M-V": {"on_each_member's_sign": {"agree": 3, "disagree": 0}, "on_each_pair's_order": {"agree": 3, "disagree": 0}, "mean_difference": 0.03, "mean_absolute_difference_as_percent_of_the_mean_size": 4.4, "mean_absolute_difference_in_changes_between_members_as_percent_of_their_mean_size": 18.1}, "B2GP-PLYP-D3(BJ) against ωB97M-V": {"on_each_member's_sign": {"agree": 3, "disagree": 0}, "on_each_pair's_order": {"agree": 3, "disagree": 0}, "mean_difference": 0.08, "mean_absolute_difference_as_percent_of_the_mean_size": 3.2, "mean_absolute_difference_in_changes_between_members_as_percent_of_their_mean_size": 4.7}, "CCSD(T) against ωB97M-V": {"on_each_member's_sign": {"agree": 3, "disagree": 0}, "on_each_pair's_order": {"agree": 3, "disagree": 0}, "mean_difference": 0.0267, "mean_absolute_difference_as_percent_of_the_mean_size": 1.3, "mean_absolute_difference_in_changes_between_members_as_percent_of_their_mean_size": 4.1}}}, {"quantity": "the threshold at 0 K of dissociative ionisation, in eV", "methods_and_checks": ["A threshold is the least energy that an electron has to bring for the parts at rest, with no barrier or resonance calculated, and a negative one means that the step gives out energy. Single points in PySCF, in a triple-zeta basis with diffuse functions (quadruple zeta for CCSD(T)), on ωB97X-D3(BJ) structures, with a shared spin–orbit shift and, unless the value is vertical, zero-point energy. A member may never have been made. Each ion has the lowest form that any start reached. Other isomers weren't searched for, and may lie lower. The check that follows covers only the members that are marked as within it. On 16 measured thresholds of dissociative ionisation (of halomethanes, three hydrides and three carbonyls), ωB97M-V is off by a mean of 0.25 eV (2.1%), which passes the limit of 3% that was set beforehand, as do its trends."], "members": [{"member": "e⁻ + GeMeBr → GeBr⁺ + CH3 + 2 e⁻", "ωB97M-V": 9.94, "PBE0-D3(BJ)": 9.97, "r²SCAN-D4": 9.88, "B2GP-PLYP-D3(BJ)": 9.89, "CCSD(T)": 9.98}, {"member": "e⁻ + GeMe2Br → GeMeBr⁺ + CH3 + 2 e⁻", "ωB97M-V": 10.34, "PBE0-D3(BJ)": 10.31, "r²SCAN-D4": 10.2, "B2GP-PLYP-D3(BJ)": 10.31, "CCSD(T)": 10.43}, {"member": "e⁻ + GeMe3Br → GeMe2Br⁺ + CH3 + 2 e⁻", "ωB97M-V": 10.22, "PBE0-D3(BJ)": 10.14, "r²SCAN-D4": 10.04, "B2GP-PLYP-D3(BJ)": 10.17, "CCSD(T)": 10.32}], "agreement": {"margin": 0.05, "all methods": {"on_each_member's_sign": {"agree": 3, "disagree": 0}, "on_each_pair's_order": {"agree": 3, "disagree": 0}}, "PBE0-D3(BJ) against ωB97M-V": {"on_each_member's_sign": {"agree": 3, "disagree": 0}, "on_each_pair's_order": {"agree": 3, "disagree": 0}, "mean_difference": -0.0267, "mean_absolute_difference_as_percent_of_the_mean_size": 0.5, "mean_absolute_difference_in_changes_between_members_as_percent_of_their_mean_size": 27.5}, "r²SCAN-D4 against ωB97M-V": {"on_each_member's_sign": {"agree": 3, "disagree": 0}, "on_each_pair's_order": {"agree": 3, "disagree": 0}, "mean_difference": -0.127, "mean_absolute_difference_as_percent_of_the_mean_size": 1.2, "mean_absolute_difference_in_changes_between_members_as_percent_of_their_mean_size": 30.0}, "B2GP-PLYP-D3(BJ) against ωB97M-V": {"on_each_member's_sign": {"agree": 3, "disagree": 0}, "on_each_pair's_order": {"agree": 3, "disagree": 0}, "mean_difference": -0.0433, "mean_absolute_difference_as_percent_of_the_mean_size": 0.4, "mean_absolute_difference_in_changes_between_members_as_percent_of_their_mean_size": 5.0}, "CCSD(T) against ωB97M-V": {"on_each_member's_sign": {"agree": 3, "disagree": 0}, "on_each_pair's_order": {"agree": 3, "disagree": 0}, "mean_difference": 0.0767, "mean_absolute_difference_as_percent_of_the_mean_size": 0.8, "mean_absolute_difference_in_changes_between_members_as_percent_of_their_mean_size": 15.0}}}, {"quantity": "the threshold at 0 K of dissociative attachment, with the electron on what remains, in eV", "methods_and_checks": ["A threshold is the least energy that an electron has to bring for the parts at rest, with no barrier or resonance calculated, and a negative one means that the step gives out energy. Single points in PySCF, in a triple-zeta basis with diffuse functions (quadruple zeta for CCSD(T)), on ωB97X-D3(BJ) structures, with a shared spin–orbit shift and, unless the value is vertical, zero-point energy. A member may never have been made. Each ion has the lowest form that any start reached. Other isomers weren't searched for, and may lie lower. Thresholds of attachment aren't checked against measurements."], "members": [{"member": "e⁻ + GeMeBr → GeBr⁻ + CH3", "ωB97M-V": 1.36, "PBE0-D3(BJ)": 1.22, "r²SCAN-D4": 1.01, "B2GP-PLYP-D3(BJ)": 1.31, "CCSD(T)": 1.28}, {"member": "e⁻ + GeMe2Br → GeMeBr⁻ + CH3", "ωB97M-V": 0.59, "PBE0-D3(BJ)": 0.62, "r²SCAN-D4": 0.47, "B2GP-PLYP-D3(BJ)": 0.61, "CCSD(T)": 0.57}, {"member": "e⁻ + GeMe3Br → GeMe2Br⁻ + CH3", "ωB97M-V": 1.24, "PBE0-D3(BJ)": 1.29, "r²SCAN-D4": 1.1, "B2GP-PLYP-D3(BJ)": 1.27, "CCSD(T)": 1.27}], "agreement": {"margin": 0.05, "all methods": {"on_each_member's_sign": {"agree": 3, "disagree": 0}, "on_each_pair's_order": {"agree": 2, "disagree": 1}}, "PBE0-D3(BJ) against ωB97M-V": {"on_each_member's_sign": {"agree": 3, "disagree": 0}, "on_each_pair's_order": {"agree": 2, "disagree": 1}, "mean_difference": -0.02, "mean_absolute_difference_as_percent_of_the_mean_size": 6.9, "mean_absolute_difference_in_changes_between_members_as_percent_of_their_mean_size": 24.7}, "r²SCAN-D4 against ωB97M-V": {"on_each_member's_sign": {"agree": 3, "disagree": 0}, "on_each_pair's_order": {"agree": 2, "disagree": 1}, "mean_difference": -0.203, "mean_absolute_difference_as_percent_of_the_mean_size": 19.1, "mean_absolute_difference_in_changes_between_members_as_percent_of_their_mean_size": 29.9}, "B2GP-PLYP-D3(BJ) against ωB97M-V": {"on_each_member's_sign": {"agree": 3, "disagree": 0}, "on_each_pair's_order": {"agree": 2, "disagree": 0, "too_close_to_tell": 1}, "mean_difference": 0.0, "mean_absolute_difference_as_percent_of_the_mean_size": 3.1, "mean_absolute_difference_in_changes_between_members_as_percent_of_their_mean_size": 10.4}, "CCSD(T) against ωB97M-V": {"on_each_member's_sign": {"agree": 3, "disagree": 0}, "on_each_pair's_order": {"agree": 2, "disagree": 0, "too_close_to_tell": 1}, "mean_difference": -0.0233, "mean_absolute_difference_as_percent_of_the_mean_size": 4.1, "mean_absolute_difference_in_changes_between_members_as_percent_of_their_mean_size": 14.3}}}]}